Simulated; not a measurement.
{"subject": "GaAs with C on 6.25% of the As sites (1.4×10²¹ cm⁻³)", "series": ["Dopants on 6.25% of the As sites of GaAs (1.4×10²¹ cm⁻³)", "C on As in GaAs"], "host": {"name": "GaAs", "space_group": "F-43m", "conventional_vectors_ang": {"a": [5.668, 0.0, 0.0], "b": [0.0, 5.668, 0.0], "c": [0.0, 0.0, 5.668]}, "about": "Its lattice was relaxed beforehand in our DFT code, with r²SCAN.", "conduction_edge_at": "Γ", "valence_edge_at": "Γ"}, "cell": {"about": "One neutral dopant in a periodic cell with the undoped lattice, so the dopants form an ordered array, all of them substitutional, with no pairs, clusters or compensating defects. It doesn't show whether so much can be dissolved, or how much of it would be active in a real sample. In particular, one neutral dopant can't form a negative DX centre by taking another's electron.", "formula": "Ga16As15C", "nearest_dopants_apart_ang": 9.8, "vectors_ang": [[-5.668, 5.668, 5.668], [5.668, -5.668, 5.668], [5.668, 5.668, -5.668]]}, "structure": {"method": "r²SCAN in VASP 6.6.1 (our patched build), on a k-mesh of 3×3×3, through Γ, with our own optimiser. PBEsol first relaxed 6 starts with no symmetry in a cell of 64 atoms: the dopant on its site, with its neighbours moved out or in, with a bond broken in either of two ways, and shaken. r²SCAN then relaxed the lowest few there, each with the symmetry that it nearly had, and the best once more with no symmetry and a bond stretched. The lowest, and up to three others that might be lower at this concentration, were then relaxed in this cell. A form with less symmetry is taken only if it's lower by about 0.03 eV. In r²SCAN, a dopant whose valence differs from the replaced atom's began with a moment, and unless one is given lost it, or was lower without it. A hybrid's own relaxation, which wasn't run, might trap a carrier that this leaves free.", "site": "As site, beside 4 Ga", "point_group": "-43m", "keeps_the_site's_symmetry": true, "dopant's_move_ang": 0.0, "bonds_ang": ["Ga 2.056", "Ga 2.056", "Ga 2.056", "Ga 2.056"], "the_replaced_atom's_bonds_ang": ["Ga 2.454", "Ga 2.454", "Ga 2.454", "Ga 2.454"], "atoms_near_the_dopant_ang": ["C 0.000 0.000 0.000", "Ga -1.187 -1.187 -1.187", "Ga 1.187 1.187 -1.187", "Ga 1.187 -1.187 1.187", "Ga -1.187 1.187 1.187", "As 0.015 -2.776 2.776", "As 0.015 2.776 -2.776", "As -2.776 0.015 2.776", "As 2.776 2.776 -0.015", "As 2.776 -0.015 2.776", "As -2.776 2.776 0.015", "As -0.015 2.776 2.776", "As -0.015 -2.776 -2.776", "As 2.776 0.015 -2.776", "As 2.776 -2.776 0.015", "As -2.776 -0.015 -2.776", "As -2.776 -2.776 -0.015"]}, "lattice_strain": {"method": "r²SCAN in VASP 6.6.1 (our patched build): the doped cell's stress, less the undoped cell's and corrected for the plane waves' cutoff and the forces left on its atoms, over the host's stiffness. This is the strain that would free the cell, to first order, averaged over the dopant's orientations. It includes the free carriers' own effect. The bands below are at the undoped lattice, and the gap's further change is the undoped host's under this strain, in r²SCAN.", "known_error": "Against measured lattices, for 17 dopants in Si, Ge, diamond, GaAs, GaSb and two oxides, the median error in the strain over the dopants' density was 0.25 Å³, or 9%, with every sign right, which passed our check. In those oxides, Nb's in SrTiO₃ was 1% too large, and Sn's in In₂O₃ 37% too small. It has no layered host.", "mean_linear_strain_percent": -1.218, "linear_strain_over_the_dopants'_density_ang3": -8.87, "gap's_further_change_eV": 0.292}, "bands": {"method": "Each method is a self-consistent run in VASP 6.6.1 (our patched build) on the structure above, with a Gaussian smearing of 0.08 eV and no spin–orbit coupling. Our own script unfolds its orbitals by projecting them on the host's Bloch states. A doped cell's band edge is where most of the weight of the host's edge state has gone, so the dopant's own states may lie in the gap beyond it. Where the dopant splits degenerate states, an edge or valley is the mean of those that fold onto one k-point of the cell. Changes are from the same cell with no dopant, and an edge's own shift is against the mean potential at the cores of the host's atoms beyond the dopant's neighbours. A share on an atom is that of the weight within all the atoms' spheres. Carriers count as free where over half of their orbital (or 35%, if that gives a whole number of them) lies on the host's few states nearest the edge, or nearly all on its nearest dozen, and the edge itself holds some. Two filled orbitals that share one such state evenly count as one. The plane waves reach 430 eV, with the PAW files As_GW, C_GW and Ga_d_GW. The undoped host's Fermi surface for that many carriers comes from fine k-meshes of its primitive cell, in the same method, at 0 K, and gives the rigid bands' values. The unfolded band's shift and slope at 4 pairs of k-points then give the values with the dopant, and those with the same carriers in a uniform background in its place. Those points lie away from the array's Bragg planes, on HSE06's surface for the nearest of 0.5, 1, 2 or 3 carriers in the cell. An ordered array also slows an orbital just by mixing in the host's states that it folds nearby, as a random alloy wouldn't. So the slope is divided by that which the same mixture of up to 14 of the nearest would have in the rigid bands. The Fermi level and the edges keep the array's repulsion between those states, except among nearly level ones, whose mean is taken. The optical mass is ne²/ε₀ωp², with ωp unscreened, so a measured plasma edge lies lower by about √ε∞. It has no enhancement by phonons. None of these functionals has the carriers' dynamical screening, which narrows a real doped crystal's gap, and only the hybrid has part of their exchange. The absorption edge is the lowest vertical transition that the carriers don't block, whether or not it's allowed, with no excitons or band tails. The band that holds no carriers is taken to shift as its edge does. The array folds host states near the valence edge onto each other, and the dopant's self-consistent potential mixes them. The scattering potential is the root-mean-square matrix element between those that first become nearly level, about 0.29 eV from the edge and 0.78 Å⁻¹ apart, times the cell's volume. Where a second band is nearly level at the same wavevector, the mean includes the element with it too, which may be zero by symmetry. In the Born approximation the rate of scattering between them goes as its square. It isn't a mobility, and says nothing of scattering between other states. It's left out where the dopant mixes them strongly with further levels.", "known_error": "The masses missed our check against measured plasma energies: for 10 pairs of host and dopant, HSE06's median error was 32%, and the meta-GGAs' 19 to 34%. In HSE06, Mo in In₂O₃ got no mass, and counts as a miss. P in Ge was within 1%, Sn in In₂O₃ about 10% too light, C in GaAs 45% too heavy, and Nb in SrTiO₃ 65% too light. Two labs' masses for Al in ZnO themselves differ by a factor of 1.8. The rise of the absorption edge, or of the Fermi level over the valence edge, missed our check: for 10 donors in oxides and GaN, HSE06's was always above the measured one, by a median of 0.24 eV, or 82%, and the meta-GGAs' by 0.23 to 0.29 eV. It had the right order in 39 of the 41 pairs of one lab's samples that differ by over 0.05 eV. The gap's narrowing by carriers missed our check: for Si in β-Ga₂O₃ and Zn in GaAs, HSE06 gave only about 12% of that inferred from measurements, and the meta-GGAs about 5%. In our tests on F in ZnO and Al in Si, a cutoff of 620 eV with finer grids moved the meta-GGAs' change of gap, Fermi level and mass by at most 1%. For Al in 54 atoms of Si, a finer k-mesh moved HSE06's by 3%, 1% and under 1%. The array's shape matters. For 147 dopants in two shapes of cell, scaled to one concentration, r²SCAN's change of gap differed by a median of 0.012 eV (28% of it), and for one in ten by over 0.04 eV, or more than its own size. Between two shapes of cell, for 120 donors and acceptors in r²SCAN, the dopant's effect on the Fermi level differed by a median of 0.006 eV (2% of its depth), and for one in ten by over 0.04 eV (9%). Its effect on the mass differed by under 4% of the mass for nine in ten. ", "HSE06, a screened hybrid": {"k_mesh": "2×2×2, shifted off Γ", "spin": "It was run without spin.", "outcome": "Each dopant gives 1 free hole to the host's valence band, or 1.4×10²¹ cm⁻³.", "undoped_gap_eV": 1.3, "gap_change_eV": -0.265, "conduction_edge": {"shift_eV": -0.18, "weight_kept_percent": 93, "on_the_dopant_percent": 4.6}, "valence_edge": {"shift_eV": 0.085, "weight_kept_percent": 96, "on_the_dopant_percent": 3.4}, "next_valleys": [{"band": "conduction", "at": "L", "from_the_edge_when_undoped_eV": 0.414, "change_eV": 0.188}], "free_holes": {"with_the_dopant": {"fermi_level_below_the_valence_edge_eV": 0.328, "fermi_level_below_the_conduction_edge_eV": 1.362, "absorption_edge's_rise_eV": 0.339, "optical_mass_in_electron_masses": 0.437, "unscreened_plasma_energy_eV": 2.08}, "undoped_in_a_uniform_background": {"gap_change_eV": -0.024, "fermi_level_below_the_valence_edge_eV": 0.358, "absorption_edge's_rise_eV": 0.61, "optical_mass_in_electron_masses": 0.424, "unscreened_plasma_energy_eV": 2.11}, "undoped_with_rigid_bands": {"fermi_level_below_the_valence_edge_eV": 0.354, "absorption_edge's_rise_eV": 0.63, "optical_mass_in_electron_masses": 0.423, "unscreened_plasma_energy_eV": 2.11, "states_at_the_fermi_level_per_eV_cm3": 6.2e+21}}, "band_at_the_fermi_surface": {"slope_over_the_undoped_band's": 0.97, "at_each_pair_of_k_points": [0.98, 0.98, 0.96, 0.96], "with_only_the_seven_nearest_put_down_to_the_array": 0.97, "with_the_array's_own_slowing": 0.95, "weight_kept_percent": 92, "on_the_dopant_percent": 2.2, "mostly_in_its_shell": "p", "on_the_replaced_atom_when_undoped_percent": 4.4}, "scattering_potential_for_holes_eV_ang3": 54.0}, "r²SCAN, a meta-GGA": {"k_mesh": "6×6×6, shifted off Γ", "spin": "It was run without spin.", "outcome": "Each dopant gives 1 free hole to the host's valence band, or 1.4×10²¹ cm⁻³.", "gap_change_eV": -0.232, "conduction_edge": {"shift_eV": -0.185, "weight_kept_percent": 93, "on_the_dopant_percent": 4.8}, "valence_edge": {"shift_eV": 0.047, "weight_kept_percent": 96, "on_the_dopant_percent": 3.6}, "next_valleys": [{"band": "conduction", "at": "L", "from_the_edge_when_undoped_eV": 0.411, "change_eV": 0.188}], "free_holes": {"with_the_dopant": {"fermi_level_below_the_valence_edge_eV": 0.319, "fermi_level_below_the_conduction_edge_eV": 1.011, "absorption_edge's_rise_eV": 0.365, "optical_mass_in_electron_masses": 0.45, "unscreened_plasma_energy_eV": 2.05}, "undoped_in_a_uniform_background": {"gap_change_eV": 0.012, "fermi_level_below_the_valence_edge_eV": 0.346, "absorption_edge's_rise_eV": 0.636, "optical_mass_in_electron_masses": 0.434, "unscreened_plasma_energy_eV": 2.09}, "undoped_with_rigid_bands": {"fermi_level_below_the_valence_edge_eV": 0.348, "absorption_edge's_rise_eV": 0.627, "optical_mass_in_electron_masses": 0.43, "unscreened_plasma_energy_eV": 2.1, "states_at_the_fermi_level_per_eV_cm3": 6.4e+21}, "rigid_bands'_change_with_spin_orbit_coupling": {"fermi_level's_depth_eV": 0.102, "optical_mass_percent": 17}}, "band_at_the_fermi_surface": {"slope_over_the_undoped_band's": 0.96, "at_each_pair_of_k_points": [0.96, 0.96, 0.95, 0.95], "with_only_the_seven_nearest_put_down_to_the_array": 0.95, "with_the_array's_own_slowing": 0.94, "weight_kept_percent": 93, "on_the_dopant_percent": 2.3, "mostly_in_its_shell": "p", "on_the_replaced_atom_when_undoped_percent": 4.5}, "scattering_potential_for_holes_eV_ang3": 46.0}, "TASK, a meta-GGA made for band gaps": {"k_mesh": "6×6×6, shifted off Γ", "spin": "It was run without spin.", "outcome": "Each dopant gives 1 free hole to the host's valence band, or 1.4×10²¹ cm⁻³.", "gap_change_eV": -0.269, "conduction_edge": {"shift_eV": -0.204, "weight_kept_percent": 92, "on_the_dopant_percent": 5.1}, "valence_edge": {"shift_eV": 0.065, "weight_kept_percent": 96, "on_the_dopant_percent": 3.6}, "next_valleys": [{"band": "conduction", "at": "L", "from_the_edge_when_undoped_eV": 0.34, "change_eV": 0.214}], "free_holes": {"with_the_dopant": {"fermi_level_below_the_valence_edge_eV": 0.333, "fermi_level_below_the_conduction_edge_eV": 1.601, "absorption_edge's_rise_eV": 0.327, "optical_mass_in_electron_masses": 0.44, "unscreened_plasma_energy_eV": 2.07}, "undoped_in_a_uniform_background": {"gap_change_eV": 0.013, "fermi_level_below_the_valence_edge_eV": 0.362, "absorption_edge's_rise_eV": 0.637, "optical_mass_in_electron_masses": 0.424, "unscreened_plasma_energy_eV": 2.11}, "undoped_with_rigid_bands": {"fermi_level_below_the_valence_edge_eV": 0.364, "absorption_edge's_rise_eV": 0.627, "optical_mass_in_electron_masses": 0.421, "unscreened_plasma_energy_eV": 2.12, "states_at_the_fermi_level_per_eV_cm3": 6.1e+21}}, "band_at_the_fermi_surface": {"slope_over_the_undoped_band's": 0.96, "at_each_pair_of_k_points": [0.96, 0.96, 0.95, 0.95], "with_only_the_seven_nearest_put_down_to_the_array": 0.95, "with_the_array's_own_slowing": 0.94, "weight_kept_percent": 93, "on_the_dopant_percent": 2.4, "mostly_in_its_shell": "p", "on_the_replaced_atom_when_undoped_percent": 4.5}, "scattering_potential_for_holes_eV_ang3": 45.0}, "LAK, a meta-GGA made for gaps and bonding": {"k_mesh": "6×6×6, shifted off Γ", "spin": "It was run without spin.", "outcome": "Each dopant gives 1 free hole to the host's valence band, or 1.4×10²¹ cm⁻³.", "gap_change_eV": -0.277, "conduction_edge": {"shift_eV": -0.214, "weight_kept_percent": 91, "on_the_dopant_percent": 4.7}, "valence_edge": {"shift_eV": 0.064, "weight_kept_percent": 96, "on_the_dopant_percent": 3.6}, "next_valleys": [{"band": "conduction", "at": "L", "from_the_edge_when_undoped_eV": 0.276, "change_eV": 0.218}], "free_holes": {"with_the_dopant": {"fermi_level_below_the_valence_edge_eV": 0.315, "fermi_level_below_the_conduction_edge_eV": 1.442, "absorption_edge's_rise_eV": 0.296, "optical_mass_in_electron_masses": 0.467, "unscreened_plasma_energy_eV": 2.01}, "undoped_in_a_uniform_background": {"gap_change_eV": 0.001, "fermi_level_below_the_valence_edge_eV": 0.34, "absorption_edge's_rise_eV": 0.599, "optical_mass_in_electron_masses": 0.451, "unscreened_plasma_energy_eV": 2.05}, "undoped_with_rigid_bands": {"fermi_level_below_the_valence_edge_eV": 0.342, "absorption_edge's_rise_eV": 0.6, "optical_mass_in_electron_masses": 0.448, "unscreened_plasma_energy_eV": 2.06, "states_at_the_fermi_level_per_eV_cm3": 6.5e+21}}, "band_at_the_fermi_surface": {"slope_over_the_undoped_band's": 0.96, "at_each_pair_of_k_points": [0.96, 0.97, 0.95, 0.95], "with_only_the_seven_nearest_put_down_to_the_array": 0.96, "with_the_array's_own_slowing": 0.94, "weight_kept_percent": 93, "on_the_dopant_percent": 2.4, "mostly_in_its_shell": "p", "on_the_replaced_atom_when_undoped_percent": 4.4}, "scattering_potential_for_holes_eV_ang3": 44.0}, "agreement": "The methods agree on the number of free carriers. At the undoped lattice the gap narrows in HSE06, r²SCAN, TASK and LAK. Against the rigid bands', the optical mass changes by no more than 8% in HSE06, r²SCAN, TASK and LAK."}, "run_times": ["PBEsol relaxation of a doped cell in VASP, 6 runs (64 atoms): 252 to 683 s each on 8 vCPUs (AMD EPYC).", "r²SCAN relaxation of a doped cell in VASP, 3 runs (64 atoms): 1,280 to 4,492 s each on 32 vCPUs (AMD EPYC, Intel Xeon).", "r²SCAN relaxation of a doped cell in VASP (32 atoms): 877 s on 8 vCPUs (AMD EPYC).", "r²SCAN bands of the doped cell in VASP (32 atoms): 623 s on 16 vCPUs (AMD EPYC).", "r²SCAN stress of the doped cell in VASP (32 atoms): 1,089 s on 16 vCPUs (AMD EPYC).", "r²SCAN stress of the undoped cell in VASP (32 atoms): 564 s on 16 vCPUs (Intel Xeon).", "r²SCAN bands of the undoped cell in VASP (32 atoms): 640 s on 16 vCPUs (AMD EPYC).", "r²SCAN bands of the undoped cell with carriers in a uniform background in VASP (32 atoms): 507 s on 16 vCPUs (Intel Xeon).", "TASK bands of the doped cell in VASP (32 atoms): 917 s on 16 vCPUs (AMD EPYC).", "TASK bands of the undoped cell in VASP (32 atoms): 875 s on 16 vCPUs (AMD EPYC).", "TASK bands of the undoped cell with carriers in a uniform background in VASP (32 atoms): 579 s on 16 vCPUs (AMD EPYC).", "LAK bands of the doped cell in VASP (32 atoms): 612 s on 16 vCPUs (AMD EPYC).", "LAK bands of the undoped cell in VASP (32 atoms): 730 s on 16 vCPUs (AMD EPYC).", "LAK bands of the undoped cell with carriers in a uniform background in VASP (32 atoms): 689 s on 16 vCPUs (AMD EPYC).", "HSE06 bands of the doped cell in VASP (32 atoms): 1,586 s on 32 vCPUs (AMD EPYC).", "HSE06 bands of the undoped cell in VASP (32 atoms): 1,250 s on 32 vCPUs (AMD EPYC).", "HSE06 bands of the undoped cell with carriers in a uniform background in VASP (32 atoms): 1,615 s on 32 vCPUs (AMD EPYC)."]}